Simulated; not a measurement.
{"material": "amorphous SiO₂/largely crystalline HfO₂ with an oxide layer of 75% Ce and 25% Lu", "family": "dipole layers between amorphous silica and largely crystalline hafnia", "design": {"dopant": "Lu", "codopant": "Ce", "share": 75}, "added_cations_1e14_per_cm2": {"Ce": 5.44, "Lu": 1.81}, "method": "Learned potentials made this structure. NEP89 quenched the two films, and PET-MAD relaxed them, and then, with every mass set to 25 u, melted the middle of the stack at 5000 K, held it at 3200 K for 4.5 ps, cooled it to 1400 K in 9 ps and then to 100 K, and relaxed it. r²SCAN at 500 eV (PAW, Γ point, dipole correction) then relaxed it for up to 12 steps, towards 0.12 eV/Å. Atoms tagged 0 stayed where the potentials put them, and those tagged 2 moved as one body. The undoped stacks' and crystalline oxides' values were calculated beforehand in the DFT code, with the same PAW files. A threshold shift is the vacuum step of a blank, which is the same stack with a layer of HfO₂, less this stack's.", "check_against_measurements": "This method missed its check: for six elements, differences between mean shifts were 0.32 V off, where 0.25 was allowed and predicting no change gives 0.44. That supports a large change's direction, and not its size. The other quantities are unchecked. No measured shift was compared for Ce. No measured shift was compared for Lu.", "limits": "There is no silicon channel, gate metal or fixed charge, and the layer was put at the interface by hand. The potentials have no explicit long-range electrostatics. PET-MAD's energies favour large dipoles more than r²SCAN's do, so it probably exaggerates differences between layers. The slab's free faces can set its gap. The melt's height is fixed by an assumed volume for each oxide, which the added thickness mostly repeats.", "note": "This is one small glass. Its step scatters from glass to glass by 0.6 to 1.2 V, depending on the layer, so only the mean of many is a prediction. A state's shares are as the DFT code divides it among the atoms, and another division would give other shares.", "zero_of_the_shifts": "The blank only adds HfO₂ to HfO₂, which should shift nothing, yet its vacuum step lies 0.26 ± 0.05 V from that of the stack with no layer, for an unknown cause. So the zero of these shifts is unsure by about that much, and those from the blank were mostly more negative than the measured ones.", "threshold_shift_of_all_cells_V": {"mean": -0.427, "standard_error": 0.062, "cells": 127, "mean_from_the_stack_with_no_layer": -0.159}, "r2SCAN": {"vacuum_step_hafnia_less_silica_eV": -0.502, "slab_gap_eV": 0.973, "highest_filled_state_shares": {"O": 0.95, "Si": 0.0, "Hf": 0.05, "Ce": 0.0, "Lu": 0.0}, "lowest_empty_state_shares": {"O": 0.03, "Si": 0.0, "Hf": 0.0, "Ce": 0.97, "Lu": 0.0}, "threshold_shift_V": -1.023, "largest_force_left_eV_per_angstrom": 0.087, "dopants": {"Ce": {"effective_coordination_number": 5.01, "oxygen_bond_angstrom": 2.241, "share_of_its_oxygens_on_Si": 0.55, "share_of_its_oxygens_on_Hf": 0.61}, "Lu": {"effective_coordination_number": 5.66, "oxygen_bond_angstrom": 2.218, "share_of_its_oxygens_on_Si": 0.73, "share_of_its_oxygens_on_Hf": 0.45}}, "Si_O_Si_bridges": 38, "oxygens_on_one_Si": 20, "O_O_bonds": 0}, "structure_from_the_learned_potentials": {"cell_angstrom": [10.5, 10.5, 29.0], "elements": "O Si Si O O O Si O O O O Si O Si Si O Si Si O O O Si Si O O O O O O O O O Si O O O Si Si O O O Si O O O O Si O Si O Si O O O O Si O O Si Si O O Si Si O O Si O Si O O O Hf O O Hf O O Hf O O O Hf Hf Hf O O Hf O O Hf O O Hf O O O Hf O O O O O O Hf Hf O O O O O O O O O O O Hf Hf O O O O O O Hf Hf O O Hf O O Hf Hf Hf O O O O Hf O Hf Hf Hf O Ce O Ce Ce O O Lu Ce O Ce Ce O O Lu O O O O O O O O", "tags": "11011110011110101111101110110111100101000000001100000110011111001001000012212211222112212211122211111112211121121222122111212212221122222111122111111111111111111111111", "positions_angstrom": [[1.398, 2.419, 9.388], [1.591, 7.948, 9.237], [0.545, 3.571, 8.686], [1.446, 5.944, 12.361], [0.02, 4.566, 9.854], [9.424, 6.025, 11.892], [7.69, 9.342, 13.74], [4.433, 6.752, 5.099], [5.133, 9.379, 5.594], [7.746, 9.45, 9.789], [4.86, 5.489, 9.327], [9.958, 5.987, 10.374], [9.266, 7.158, 18.193], [8.955, 9.348, 6.735], [5.383, 6.088, 15.65], [5.259, 4.156, 5.154], [2.52, 5.537, 13.46], [6.624, 9.046, 10.905], [1.823, 2.082, 14.942], [3.364, 0.763, 9.374], [3.729, 4.5, 13.213], [8.358, 6.497, 7.989], [0.97, 9.901, 11.21], [9.783, 2.595, 15.005], [3.411, 2.682, 11.234], [4.256, 7.725, 7.536], [8.616, 6.356, 9.547], [0.301, 7.295, 9.931], [6.817, 6.023, 7.912], [4.25, 0.382, 13.172], [6.981, 9.796, 12.319], [6.507, 7.475, 11.256], [4.939, 0.403, 9.286], [9.848, 2.943, 7.711], [9.446, 10.3, 7.949], [4.201, 5.102, 16.19], [4.066, 5.213, 5.533], [2.493, 1.722, 10.366], [5.896, 3.523, 7.565], [5.955, 1.586, 5.639], [10.474, 4.151, 5.422], [6.244, 3.152, 6.019], [1.408, 8.662, 7.772], [2.59, 8.597, 5.531], [10.284, 9.016, 5.81], [8.441, 7.936, 7.309], [6.975, 2.476, 10.462], [6.629, 2.778, 12.017], [6.064, 0.06, 6.253], [7.864, 3.404, 5.832], [1.165, 8.214, 6.239], [2.559, 4.74, 5.085], [1.379, 4.453, 7.588], [8.276, 1.559, 9.946], [1.662, 0.843, 11.514], [1.242, 4.994, 6.036], [0.971, 6.608, 6.068], [2.584, 6.685, 9.18], [8.514, 3.664, 15.228], [8.868, 0.083, 9.487], [5.242, 9.612, 10.238], [7.031, 3.997, 9.789], [9.262, 3.897, 6.497], [3.867, 6.323, 8.326], [1.231, 5.204, 17.331], [5.434, 0.229, 7.753], [4.122, 8.143, 5.938], [2.023, 9.062, 10.316], [6.134, 4.733, 8.626], [9.126, 5.378, 7.139], [7.634, 10.082, 6.096], [3.843, 5.244, 7.132], [5.638, 0.622, 19.463], [5.569, 7.739, 22.098], [5.567, 10.462, 21.905], [10.285, 8.627, 17.098], [9.068, 7.738, 22.097], [7.32, 5.252, 23.86], [0.917, 5.332, 19.265], [10.384, 9.364, 19.103], [9.071, 10.462, 21.905], [0.318, 2.812, 23.91], [9.068, 3.959, 23.486], [6.128, 9.051, 16.936], [8.405, 0.771, 16.414], [3.817, 5.253, 23.86], [9.066, 2.488, 22.097], [3.031, 1.001, 16.432], [3.817, 8.061, 23.912], [7.318, 2.811, 23.915], [8.987, 8.237, 19.968], [0.282, 1.828, 20.185], [7.492, 6.631, 20.227], [9.07, 9.208, 23.488], [0.319, 8.06, 23.911], [0.319, 0.003, 23.862], [7.284, 1.554, 20.237], [0.818, 3.622, 16.056], [4.403, 1.873, 18.11], [1.714, 7.846, 17.868], [8.648, 0.054, 14.29], [6.469, 7.243, 18.002], [0.403, 7.577, 15.502], [0.317, 5.253, 23.86], [2.069, 3.958, 23.486], [8.909, 2.616, 19.578], [2.25, 3.969, 19.59], [7.215, 9.232, 19.93], [7.318, 0.001, 23.862], [3.826, 1.184, 20.333], [4.914, 9.329, 18.783], [9.07, 5.212, 21.902], [6.636, 0.569, 17.56], [2.069, 10.461, 21.905], [5.569, 5.213, 21.904], [5.569, 2.488, 22.099], [4.425, 2.264, 15.448], [5.569, 3.959, 23.487], [7.318, 6.624, 22.386], [10.115, 10.254, 10.441], [1.62, 4.956, 14.776], [0.364, 6.998, 20.321], [2.069, 2.487, 22.097], [9.628, 4.501, 19.178], [3.818, 2.812, 23.913], [3.818, 1.372, 22.388], [7.954, 5.566, 17.994], [7.319, 8.06, 23.914], [2.067, 5.212, 21.903], [2.068, 9.208, 23.487], [8.241, 9.236, 16.826], [1.783, 2.472, 17.406], [0.317, 6.623, 22.386], [5.569, 9.209, 23.488], [0.317, 1.372, 22.387], [2.068, 7.739, 22.095], [3.818, 0.002, 23.863], [7.37, 2.579, 15.699], [10.395, 0.016, 16.257], [2.163, 2.032, 19.394], [2.322, 0.126, 18.306], [7.317, 1.373, 22.388], [3.818, 6.624, 22.386], [5.762, 7.744, 19.81], [0.647, 9.224, 12.646], [4.551, 2.519, 13.033], [8.161, 4.572, 13.957], [2.203, 8.918, 19.626], [0.516, 0.559, 14.242], [2.255, 10.042, 15.073], [6.698, 5.357, 16.348], [0.073, 7.261, 13.388], [4.149, 9.124, 14.228], [5.791, 6.266, 14.078], [7.246, 5.912, 12.55], [5.544, 3.234, 16.969], [4.775, 7.563, 16.087], [4.48, 10.083, 16.201], [2.391, 6.611, 16.201], [6.459, 9.211, 14.819], [9.218, 4.542, 16.436], [2.965, 7.025, 14.106], [8.43, 7.904, 13.534], [3.814, 7.266, 20.202], [5.711, 1.682, 9.865], [9.186, 1.816, 17.867], [7.162, 3.82, 18.581]]}, "structure_after_r2SCAN": {"cell_angstrom": [10.5, 10.5, 29.0], "elements": "O Si Si O O O Si O O O O Si O Si Si O Si Si O O O Si Si O O O O O O O O O Si O O O Si Si O O O Si O O O O Si O Si O Si O O O O Si O O Si Si O O Si Si O O Si O Si O O O Hf O O Hf O O Hf O O O Hf Hf Hf O O Hf O O Hf O O Hf O O O Hf O O O O O O Hf Hf O O O O O O O O O O O Hf Hf O O O O O O Hf Hf O O Hf O O Hf Hf Hf O O O O Hf O Hf Hf Hf O Ce O Ce Ce O O Lu Ce O Ce Ce O O Lu O O O O O O O O", "tags": "11011110011110101111101110110111100101000000001100000110011111001001000012212211222112212211122211111112211121121222122111212212221122222111122111111111111111111111111", "positions_angstrom": [[1.397, 2.419, 9.377], [1.637, 7.974, 9.218], [0.545, 3.571, 8.686], [1.856, 6.335, 12.163], [0.066, 4.596, 9.84], [9.665, 6.07, 11.87], [8.061, 9.56, 13.578], [4.433, 6.752, 5.099], [5.133, 9.379, 5.594], [7.801, 9.519, 9.748], [4.861, 5.484, 9.328], [10.035, 6.039, 10.315], [9.767, 7.456, 17.983], [8.955, 9.348, 6.735], [5.819, 6.387, 15.598], [5.259, 4.156, 5.154], [2.964, 5.9, 13.218], [6.7, 9.172, 10.884], [2.304, 2.362, 14.68], [3.449, 0.9, 9.375], [4.2, 4.907, 12.914], [8.358, 6.497, 7.989], [1.085, 9.975, 11.142], [10.232, 2.844, 14.8], [3.401, 2.877, 11.212], [4.256, 7.725, 7.536], [8.631, 6.352, 9.563], [0.298, 7.379, 9.852], [6.817, 6.023, 7.912], [4.482, 0.655, 13.004], [7.144, 9.964, 12.252], [6.55, 7.619, 11.253], [5.006, 0.491, 9.287], [9.848, 2.943, 7.711], [9.446, 10.3, 7.949], [4.638, 5.371, 16.058], [4.066, 5.213, 5.533], [2.565, 1.851, 10.348], [5.896, 3.523, 7.565], [5.955, 1.586, 5.639], [10.474, 4.151, 5.422], [6.244, 3.152, 6.019], [1.408, 8.662, 7.772], [2.59, 8.597, 5.531], [10.284, 9.016, 5.81], [8.441, 7.936, 7.309], [7.103, 2.535, 10.434], [6.821, 2.878, 11.985], [6.064, 0.06, 6.253], [7.864, 3.404, 5.832], [1.165, 8.214, 6.239], [2.559, 4.74, 5.085], [1.379, 4.453, 7.588], [8.393, 1.62, 9.923], [1.767, 0.92, 11.476], [1.242, 4.994, 6.036], [0.971, 6.608, 6.068], [2.586, 6.683, 9.176], [8.963, 3.894, 15.07], [8.943, 0.13, 9.475], [5.294, 9.72, 10.267], [7.109, 4.037, 9.739], [9.262, 3.897, 6.497], [3.867, 6.323, 8.326], [1.724, 5.462, 17.109], [5.434, 0.229, 7.753], [4.122, 8.143, 5.938], [2.11, 9.119, 10.246], [6.134, 4.733, 8.626], [9.126, 5.378, 7.139], [7.634, 10.082, 6.096], [3.843, 5.244, 7.132], [6.158, 0.88, 19.3], [6.089, 8.052, 21.86], [6.088, 10.775, 21.666], [10.762, 8.919, 16.909], [9.589, 8.051, 21.858], [7.841, 5.565, 23.621], [1.448, 5.627, 19.048], [10.883, 9.67, 18.891], [9.591, 10.774, 21.667], [0.838, 3.124, 23.671], [9.589, 4.272, 23.248], [6.605, 9.35, 16.787], [8.872, 1.05, 16.237], [4.338, 5.566, 23.621], [9.587, 2.8, 21.858], [3.5, 1.288, 16.225], [4.338, 8.374, 23.673], [7.838, 3.124, 23.676], [9.489, 8.554, 19.759], [0.806, 2.135, 19.955], [8.018, 6.927, 19.986], [9.59, 9.521, 23.25], [0.84, 8.373, 23.673], [0.84, 0.316, 23.624], [7.806, 1.845, 20.01], [1.29, 3.905, 15.829], [4.869, 2.141, 17.878], [2.206, 8.135, 17.663], [9.053, 0.264, 14.067], [6.969, 7.537, 17.799], [0.835, 7.823, 15.337], [0.838, 5.566, 23.621], [2.59, 4.271, 23.248], [9.432, 2.912, 19.377], [2.808, 4.275, 19.331], [7.694, 9.526, 19.715], [7.839, 0.314, 23.623], [4.347, 1.5, 20.103], [5.385, 9.603, 18.617], [9.591, 5.525, 21.664], [7.112, 0.838, 17.389], [2.59, 10.774, 21.666], [6.09, 5.526, 21.665], [6.09, 2.8, 21.861], [4.865, 2.583, 15.252], [6.09, 4.272, 23.248], [7.838, 6.936, 22.148], [10.195, 10.298, 10.427], [2.074, 5.255, 14.519], [0.898, 7.314, 20.08], [2.59, 2.8, 21.858], [10.163, 4.792, 18.962], [4.339, 3.124, 23.674], [4.339, 1.685, 22.149], [8.454, 5.866, 17.852], [7.84, 8.373, 23.675], [2.588, 5.525, 21.665], [2.589, 9.521, 23.249], [8.73, 9.522, 16.666], [2.238, 2.75, 17.176], [0.838, 6.936, 22.147], [6.09, 9.522, 23.25], [0.838, 1.685, 22.148], [2.589, 8.052, 21.857], [4.339, 0.315, 23.624], [7.829, 2.83, 15.586], [10.852, 0.306, 16.036], [2.679, 2.342, 19.174], [2.82, 0.418, 18.103], [7.838, 1.686, 22.15], [4.338, 6.936, 22.147], [6.252, 8.017, 19.604], [0.858, 9.348, 12.608], [4.728, 2.783, 12.941], [8.455, 4.762, 13.831], [2.703, 9.2, 19.424], [0.973, 0.782, 14.039], [2.692, 10.278, 14.932], [7.138, 5.63, 16.248], [0.336, 7.373, 13.3], [4.616, 9.38, 14.073], [6.212, 6.6, 14.037], [7.466, 6.065, 12.437], [6.02, 3.534, 16.834], [5.161, 7.847, 16.018], [4.96, 10.39, 15.993], [2.843, 6.904, 16.006], [6.906, 9.421, 14.726], [9.703, 4.815, 16.218], [3.452, 7.342, 13.917], [8.736, 8.109, 13.301], [4.303, 7.542, 19.973], [5.82, 1.744, 9.868], [9.673, 2.108, 17.661], [7.671, 4.113, 18.411]]}, "run_times": ["melt and quench of 2 cells with the learned potential PET-MAD, 64 runs (167 atoms): 2,022 to 11,481 s each on 4 vCPUs (AMD EPYC, Intel Xeon).", "r²SCAN relaxation, 128 runs (167 atoms): 419 to 11,751 s each on 16 vCPUs (AMD EPYC, Intel Xeon).", "HSE06 single point, 4 runs (167 atoms): 603 to 1,278 s each on 16 vCPUs (AMD EPYC, Intel Xeon)."]}